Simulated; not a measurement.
{"formula": "Y6Ni2Bi", "space_group": "Immm", "property": "plasma frequency and Fermi velocity", "method": {"name": "r²SCAN", "program": "The DFT code and BoltzTraP2 26.3.1", "known_error": "In our tests on 28 metals, its plasma frequencies missed the measured ones by 13% in the median and were mostly too high, most of all in the magnets Fe and FeSn, at 1.7 and 2.6 times the measured."}, "notes": ["BoltzTraP2 interpolated the bands from 1530 irreducible k-points. The sums over the Fermi surface are at 300 K, without spin–orbit coupling. The plasma frequency is Drude's, unscreened. All electrons are taken to have one mean free path λ, which isn't calculated. Correlations that make electrons heavier are left out."], "values": {"plasma_frequency_eV": 1.43, "rms_fermi_velocity_1e5_m_per_s": 1.53, "resistivity_times_mean_free_path_1e-16_ohm_m2": 40.1, "lowest_plasma_frequency_eV": 1.4, "highest_plasma_frequency_eV": 1.48, "resistivity_times_mean_free_path_along_best_axis_1e-16_ohm_m2": 38.6, "resistivity_times_mean_free_path_along_worst_axis_1e-16_ohm_m2": 41.5}, "structure": {"cell": {"a": 9.374, "b": 9.989, "c": 10.176}, "sites": [["Y", "8l", 0, 0.2868, 0.2208], ["Y", "8m", 0.1908, 0, 0.1739], ["Y", "8n", 0.3002, 0.3203, 0], ["Ni", "4g", 0, 0.1353, 0], ["Ni", "4i", 0, 0, 0.3747], ["Bi", "2b", 0, 0.5, 0.5], ["Bi", "2d", 0.5, 0, 0.5]], "relaxed_in": "r²SCAN", "starting_structure": "a calculated one from the Alexandria database"}, "ground_state": {"method": "r²SCAN", "program": "dft", "energy_above_hull_meV_per_atom": 58, "magnetic_order": "none"}, "notes_on_the_results": {"notes": ["The plasma frequency is 1.48 eV along b, 1.42 along a and 1.40 along c, with a root mean square of 1.43. On their own k-mesh, these sums have 0.88 states per eV and atom at the Fermi level.", "The resistivity times λ is 38.6 × 10⁻¹⁶ Ω m² along b, 40.4 along a and 41.5 along c, with a harmonic mean of 40.1."]}, "run_times": {"this_property": ["r²SCAN single point with band energies, 10 runs (18 atoms, 96 k-points): from 18 s (bands at 38 k-points) to 2.5 min (bands at 765 k-points) on 16 vCPUs (Intel Xeon), summing to 14 min.", "BoltzTraP2, band interpolation and Boltzmann transport, 5 runs (18 atoms, 11 bands): from 4 s (38 irreducible k-points) to 20 s (1,530 irreducible k-points) on 4 vCPUs (AMD EPYC), summing to 38 s.", "Together these used 3.8 vCPU-hours."]}}